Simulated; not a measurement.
{"layers_of": "EtCp", "formula": "C7H9", "series": "Only the coverage changes.", "abbreviations": {"EtCp": "ethylcyclopentadienyl, C7H9"}, "face": "NiSi₂(111)", "about": "Part of a network of reactions for the thermal atomic layer deposition of NiSi2 on itself. The slab was cut from the crystal at rev-vdW-DF2's lattice (a = 5.437 Å), and is 10.9 Å thick, with its lowest 50% of atoms held and Si outermost. In rev-vdW-DF2 it had the lowest surface energy of 18 endings of 9 low-index faces that aren't polar, each in its smallest cell, at chemical potentials midway between those of the film's equilibria with its two neighbouring solids. In rev-vdW-DF2's tests of this slab with Cl, CO and an adatom, a finer k-mesh than the energies' moved an energy of adsorption by up to 0.02 eV (2.5%), a wider cell (where the site was the same) by 0.009 eV (1.1%), and more held layers by 0.01 eV (1.2%), where the percentages are of those energies' mean size.", "method": "Plane-wave PAW DFT in our DFT code. rev-vdW-DF2 made the structures and vibrations, from starts that learned potentials proposed, and r²SCAN+rVV10, optB88-vdW and RPBE are single points on those structures. optB88-vdW is close kin to rev-vdW-DF2, so their agreement shows little. RPBE has no dispersion, so it binds large fragments too weakly, to the slab and to each other. A star marks what is adsorbed. Energies are electronic, with no zero-point energy unless they say so. PET-MAD ran with D3 dispersion. The slab is Ni36Si72, with its lowest 54 atoms held, in a cell of 1.15 nm² by 32.5 Å, with a dipole correction. Its k-mesh is 2×2 shifted for structures and 3×3 shifted for energies, which are extrapolated from a Gaussian smearing of 0.2 eV. Each energy had a search for lower electronic states. rev-vdW-DF2's also tested for a magnet, and the other methods have spin only where it found one. Each layer is the lowest that was found with every copy whole and touching the slab, and with no atom of the slab over about 1.8 Å from its site. It has to repeat with the cell, so an order that doesn't fit is missed. Copies may not come within bonding distance, of about 1.25 single bonds, except by metal, Si or B atoms, or as bare P. Nothing here tests a layer against breaking up, or against a compound of the film. The cell holds only a few copies, and some counts can't pack evenly in it. So where the binding jumps, and by how much, depends on the cell as well as on the ligand. ", "known_errors": ["Against 9 binding energies of H, O and small molecules on Ru, Rh and Ir, derived from measurements, the mean absolute error was 0.33 eV (29% of the mean size) in rev-vdW-DF2, 0.49 (43%) in r²SCAN+rVV10, 0.33 (29%) in optB88-vdW and 0.29 (25%) in RPBE. In rev-vdW-DF2, all of them were too strong. RPBE's error is mostly that of NH₃ and two alkanes, which it binds too weakly or not at all. In rev-vdW-DF2, 7 differences between them of over 0.2 eV (0.61 on average) were 25% off, and 100% had the right sign. So rev-vdW-DF2 missed our pass mark (0.2 eV and 25%, with differences under 50% off and 85% right in sign). Trends between faces are barely tested. No measured case had a halogen, a precursor or a large ligand, or was on Mo or a compound.", "Against the 7 densest layers seen in vacuum on Ru and Rh, the mean absolute error was 0.10 of a layer (17% of the mean size) in rev-vdW-DF2, 0.14 (23%) in r²SCAN+rVV10, 0.10 (17%) in optB88-vdW and 0.08 (14%) in RPBE. Ours end where one more molecule binds by under 30 kT, partly at assumed temperatures, and Cl's and Br's were 56% and 31% too dense in rev-vdW-DF2, though slow sticking may limit the measured ones. Against 2 measured falls of binding with coverage on Ru, the mean absolute error was 0.18 eV (41% of the mean size) in rev-vdW-DF2, 0.15 (34%) in r²SCAN+rVV10, 0.18 (40%) in optB88-vdW and 0.07 (16%) in RPBE. So rev-vdW-DF2 met our pass mark (20% in the layers, and 0.2 eV and 50% in the falls). No measured case was of a large ligand, or on Mo or a compound.", "For 42 random fragments and faces, a search twice as long from another seed differed by 0.010 eV a copy on average over 216 counts (4% of their mean change with coverage), and 0.24 at worst, where no atom of the slab had moved by over 0.8 Å. Where one had, it was 0.037 eV a copy on average over 69 counts (11% of their mean change with coverage), and 0.23 at worst.", "In 54 random cases with no spin in the narrower cells, VASP's r²SCAN+rVV10 gave the changes in a copy's mean energy with coverage within 0.011 eV of this program's on average (2.4% of their mean size), and 0.05 eV at worst."], "search": "At each count the learned potential PET-MAD began 80 to 112 relaxations, of ordered and random arrangements and of changes to the lowest. Another learned potential also ranked the lowest, with short anneals. DFT relaxed up to 5 of each count, and a lower one may exist.", "reaction": "7 CH4(g) → (EtCp)* + 9.5 H2(g)", "how_to_read": "A further copy's energy is the mean for those added since the row before. Structures have z from the clean slab's highest atom, and leave out H. Distances between copies leave out H.", "clean_face_in_rev-vdW-DF2": {"sides_Å": [[11.53, 0.0], [-5.77, 9.99]], "repeats_of_its_smallest_cell": 9, "work_function_eV": 4.74, "highest_atoms_Å": "Si 0.06 2.19 -1.44; Si -1.87 5.52 -1.44; Si -3.79 8.85 -1.44; Si 3.90 2.19 -1.44; Si 1.98 5.52 -1.44; Si 0.06 8.85 -1.44; Si 7.75 2.19 -1.44; Si 5.82 5.52 -1.44; Si 3.90 8.85 -1.44; Ni 1.98 1.08 -0.72; Ni 0.06 4.41 -0.73; Ni -1.87 7.74 -0.72; Ni 5.82 1.08 -0.72; Ni 3.90 4.41 -0.72; Ni 1.98 7.74 -0.72; Ni 9.67 1.08 -0.72; Ni 7.75 4.41 -0.72; Ni 5.82 7.74 -0.72; Si 5.82 9.96 0.00; Si 9.67 3.30 0.00; Si 7.75 6.63 0.00; Si -1.87 9.96 0.00; Si 1.98 3.30 0.00; Si 0.06 6.63 0.00; Si 1.98 9.96 0.00; Si 5.82 3.30 0.00; Si 3.90 6.63 0.00"}, "layers": [{"copies": 1, "per_nm²": 0.9, "each_further_copy_eV": {"rev-vdW-DF2": 6.19, "r²SCAN+rVV10": 6.98, "optB88-vdW": 6.12, "RPBE": 8.25, "range": "2.13 eV, 31% of their mean size (0.86 eV without RPBE)", "signs": "agree"}, "in_rev-vdW-DF2": {"copies_by_their_bonds": {"C to 1 Si (×3)": 1}, "bonds_to_the_slab_Å": {"C–Si": "1.99 to 2.00"}, "mean_bader_charge_e": -1.53, "work_function_eV": 4.17, "largest_move_of_a_slab_atom_Å": 0.42, "structure_Å": "C -1.20 7.04 3.88; C -2.57 7.03 3.20; C -2.94 5.74 2.55; C -2.25 4.57 2.53; C -2.92 3.52 1.72; C -4.39 4.07 1.59; C -4.17 5.62 1.71"}}, {"copies": 2, "per_nm²": 1.7, "each_further_copy_eV": {"rev-vdW-DF2": 6.26, "r²SCAN+rVV10": 7.11, "optB88-vdW": 6.09, "RPBE": 8.54, "range": "2.45 eV, 35% of their mean size (1.02 eV without RPBE)", "signs": "agree"}, "mean_of_all_copies_eV": {"rev-vdW-DF2": 6.23, "r²SCAN+rVV10": 7.04, "optB88-vdW": 6.1, "RPBE": 8.39}, "in_rev-vdW-DF2": {"copies_by_their_bonds": {"C to 1 Si (×3)": 2}, "bonds_to_the_slab_Å": {"C–Si": "1.99 to 2.03"}, "to_the_nearest_other_copy_Å": "3.18", "mean_bader_charge_e": -1.56, "work_function_eV": 4.03, "largest_move_of_a_slab_atom_Å": 0.66, "structure_Å": "C 4.85 9.58 3.78; C 4.19 8.40 3.08; C 5.11 7.31 2.64; C 6.46 7.30 2.65; C 7.02 6.09 1.97; C 5.80 5.12 1.91; C 4.58 6.08 1.95; C -0.92 7.72 3.94; C -1.60 8.89 3.23; C -0.67 9.87 2.58; C 0.69 9.86 2.57; C 1.24 10.94 1.72; C 0.03 11.94 1.62; C -1.19 10.96 1.71"}}, {"copies": 3, "per_nm²": 2.6, "each_further_copy_eV": {"rev-vdW-DF2": 6.14, "r²SCAN+rVV10": 6.97, "optB88-vdW": 5.92, "RPBE": 8.12, "range": "2.20 eV, 32% of their mean size (1.05 eV without RPBE)", "signs": "agree"}, "mean_of_all_copies_eV": {"rev-vdW-DF2": 6.2, "r²SCAN+rVV10": 7.02, "optB88-vdW": 6.04, "RPBE": 8.3}, "in_rev-vdW-DF2": {"copies_by_their_bonds": {"C to 1 Si": 2, "C to 1 Si (×3)": 1}, "bonds_to_the_slab_Å": {"C–Si": "1.97 to 2.02"}, "to_the_nearest_other_copy_Å": "3.46 to 3.74", "mean_bader_charge_e": -0.9, "work_function_eV": 4.06, "largest_move_of_a_slab_atom_Å": 0.38, "structure_Å": "C 4.71 4.88 4.59; C 4.94 4.12 3.29; C 6.25 4.44 2.61; C 6.91 5.62 2.61; C 8.12 5.59 1.76; C 8.39 4.05 1.61; C 6.94 3.46 1.72; C 0.10 3.69 4.25; C 1.32 2.79 4.07; C 1.04 1.51 3.34; C 1.97 0.40 3.23; C 1.39 -0.62 2.53; C 0.05 -0.18 2.09; C -0.12 1.16 2.69; C 0.58 10.63 4.11; C 1.78 9.75 3.76; C 1.39 8.44 3.13; C 2.27 7.29 3.04; C 1.60 6.24 2.46; C 0.25 6.70 2.08; C 0.18 8.09 2.58"}}, {"copies": 4, "per_nm²": 3.5, "each_further_copy_eV": {"rev-vdW-DF2": 6.87, "r²SCAN+rVV10": 7.63, "optB88-vdW": 6.65, "RPBE": 9.31, "range": "2.66 eV, 35% of their mean size (0.98 eV without RPBE)", "signs": "agree"}, "mean_of_all_copies_eV": {"rev-vdW-DF2": 6.37, "r²SCAN+rVV10": 7.17, "optB88-vdW": 6.19, "RPBE": 8.56}, "in_rev-vdW-DF2": {"copies_by_their_bonds": {"C to 1 Si": 3, "C to 1 Si (×3)": 1}, "bonds_to_the_slab_Å": {"C–Si": "1.95 to 2.00"}, "to_the_nearest_other_copy_Å": "3.35 to 3.44", "mean_bader_charge_e": -0.84, "work_function_eV": 3.98, "largest_move_of_a_slab_atom_Å": 0.39, "structure_Å": "C 6.05 5.04 5.37; C 5.20 6.30 5.33; C 4.38 6.50 4.10; C 3.56 7.69 3.92; C 2.89 7.61 2.74; C 3.27 6.35 2.05; C 4.21 5.70 3.00; C 11.22 5.60 3.93; C 10.62 4.37 3.25; C 9.31 4.59 2.55; C 8.61 5.75 2.50; C 7.39 5.64 1.68; C 7.17 4.10 1.57; C 8.63 3.54 1.72; C 7.56 1.64 4.96; C 7.27 0.52 3.96; C 5.94 0.59 3.28; C 5.07 1.76 3.24; C 3.93 1.47 2.55; C 4.01 0.08 2.06; C 5.31 -0.42 2.59; C -2.91 8.38 5.12; C -3.67 9.70 5.09; C -4.59 9.93 3.92; C -5.27 11.20 3.73; C -6.10 11.12 2.66; C -5.97 9.77 2.05; C -4.97 9.08 2.92"}}, {"copies": 5, "per_nm²": 4.3, "each_further_copy_eV": {"rev-vdW-DF2": 7.58, "r²SCAN+rVV10": 8.48, "optB88-vdW": 7.36, "RPBE": 9.92, "range": "2.56 eV, 31% of their mean size (1.12 eV without RPBE)", "signs": "agree"}, "mean_of_all_copies_eV": {"rev-vdW-DF2": 6.61, "r²SCAN+rVV10": 7.43, "optB88-vdW": 6.43, "RPBE": 8.83}, "in_rev-vdW-DF2": {"copies_by_their_bonds": {"C to 1 Si": 4, "C to 1 Si (×3)": 1}, "bonds_to_the_slab_Å": {"C–Si": "1.93 to 2.09"}, "to_the_nearest_other_copy_Å": "3.09 to 3.18", "mean_bader_charge_e": -0.77, "work_function_eV": 3.99, "largest_move_of_a_slab_atom_Å": 0.36, "structure_Å": "C -0.34 8.43 6.30; C -0.59 8.91 4.87; C -0.44 7.84 3.83; C -1.25 6.62 3.77; C -0.84 5.86 2.71; C 0.26 6.56 2.01; C 0.44 7.81 2.79; C -4.53 11.26 5.97; C -4.72 11.62 4.49; C -3.92 10.76 3.56; C -2.92 11.13 2.72; C -2.34 9.92 2.05; C -3.21 8.81 2.56; C -4.09 9.31 3.46; C 8.84 2.55 5.39; C 9.36 3.09 4.06; C 9.38 2.08 2.95; C 8.62 0.94 2.88; C 9.02 0.08 1.75; C 10.47 0.61 1.50; C 10.32 2.13 1.80; C 5.33 2.76 6.69; C 4.62 2.70 5.33; C 5.45 3.16 4.17; C 6.07 4.47 4.04; C 6.68 4.57 2.83; C 6.48 3.30 2.08; C 5.71 2.46 3.02; C 2.78 5.84 6.56; C 2.17 5.65 5.16; C 3.07 6.10 4.04; C 3.88 7.31 4.05; C 4.56 7.40 2.87; C 4.21 6.25 2.02; C 3.26 5.47 2.84"}}, {"copies": 6, "per_nm²": 5.2, "each_further_copy_eV": {"rev-vdW-DF2": 8.95, "r²SCAN+rVV10": 9.71, "optB88-vdW": 8.88, "RPBE": 12.6, "range": "3.72 eV, 37% of their mean size (0.83 eV without RPBE)", "signs": "agree"}, "mean_of_all_copies_eV": {"rev-vdW-DF2": 7.0, "r²SCAN+rVV10": 7.81, "optB88-vdW": 6.84, "RPBE": 9.46}, "in_rev-vdW-DF2": {"copies_by_their_bonds": {"C to 1 Si": 4, "C to 1 Ni; C to 1 Si (×2)": 1, "C to 1 Si (×3)": 1}, "bonds_to_the_slab_Å": {"C–Ni": "2.01", "C–Si": "1.95 to 2.03"}, "to_the_nearest_other_copy_Å": "2.84 to 3.04", "mean_bader_charge_e": -0.85, "work_function_eV": 3.75, "largest_move_of_a_slab_atom_Å": 0.43, "structure_Å": "C -0.11 7.83 6.41; C 0.01 8.42 5.00; C 0.20 7.42 3.91; C -0.37 6.08 3.89; C -0.01 5.45 2.74; C 0.82 6.36 1.92; C 0.91 7.59 2.75; C -3.81 7.98 5.66; C -3.84 7.08 4.42; C -3.35 7.71 3.15; C -2.83 8.96 3.02; C -1.94 9.09 1.84; C -1.86 7.65 1.34; C -3.04 6.89 1.93; C 8.72 2.88 5.24; C 9.33 3.24 3.90; C 9.29 2.17 2.85; C 8.56 1.02 2.82; C 8.95 0.15 1.69; C 10.38 0.70 1.40; C 10.21 2.22 1.67; C 1.24 3.61 6.58; C 1.98 4.26 5.42; C 2.01 3.45 4.15; C 1.32 2.18 3.94; C 1.60 1.71 2.70; C 2.48 2.67 2.00; C 2.71 3.72 3.01; C 5.55 1.78 6.62; C 4.64 1.93 5.39; C 5.27 2.61 4.21; C 5.73 3.99 4.20; C 6.29 4.27 2.99; C 6.21 3.07 2.12; C 5.53 2.07 2.99; C 3.49 9.26 6.28; C 3.58 7.83 5.75; C 4.01 7.72 4.32; C 5.09 8.48 3.71; C 5.35 7.97 2.48; C 4.40 6.86 2.17; C 3.56 6.82 3.41"}}], "denser_layers": "With 7 copies PET-MAD's relaxations left no such layer: two copies came within bonding distance (32 starts). DFT didn't try that count. So the last row is where the search ended, and a real layer may saturate before or after it.", "whether_the_methods_agree_on_further_copies": {"margin_eV": 0.05, "on_each_member's_sign": {"agree": 6, "disagree": 0}, "on_each_pair's_order": {"agree": 13, "disagree": 0, "too_close_to_tell": 2}}, "run_times": ["a search for a fragment's layers with the learned potential PET-MAD (252 atoms): 9,793 s on 16 vCPUs (AMD EPYC).", "anneals by molecular dynamics, and relaxations with a learned potential, and not DFT, 6 runs (124 to 204 atoms): 104 to 137 s each on one shared H100.", "relaxations with a learned potential, and not DFT, 6 runs (124 to 204 atoms): 2 to 3 s each on one shared H100.", "rev-vdW-DF2 relaxation of a slab in our DFT code, 27 runs (108 to 204 atoms): 33 to 755 s each on 16 vCPUs (AMD EPYC, Intel Xeon).", "rev-vdW-DF2 single point on a slab in our DFT code, with a search for lower electronic states, 7 runs (108 to 188 atoms): 47 to 1,299 s each on 16 vCPUs (AMD EPYC, Intel Xeon).", "r²SCAN+rVV10 single point on a slab in our DFT code, with a search for lower electronic states, 6 runs (108 to 188 atoms): 213 to 345 s each on 16 vCPUs (AMD EPYC, Intel Xeon).", "optB88-vdW single point on a slab in our DFT code, with a search for lower electronic states, 6 runs (108 to 188 atoms): 64 to 262 s each on 16 vCPUs (AMD EPYC, Intel Xeon).", "RPBE single point on a slab in our DFT code, with a search for lower electronic states, 6 runs (108 to 188 atoms): 42 to 143 s each on 16 vCPUs (AMD EPYC, Intel Xeon).", "rev-vdW-DF2 single point on a slab in our DFT code, with a search for lower electronic states (204 atoms): 302 s on 32 vCPUs (AMD EPYC).", "r²SCAN+rVV10 single point on a slab in our DFT code, with a search for lower electronic states (204 atoms): 125 s on 32 vCPUs (AMD EPYC).", "optB88-vdW single point on a slab in our DFT code, with a search for lower electronic states (204 atoms): 145 s on 32 vCPUs (Intel Xeon).", "RPBE single point on a slab in our DFT code, with a search for lower electronic states (204 atoms): 38 s on 32 vCPUs (AMD EPYC)."]}